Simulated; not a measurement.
{"formula": "Mn2Co2NiIrGa2", "space_group": "P-4m2", "property": "magnetic moments under pressure", "method": {"name": "r²SCAN, from cells of slightly less and more volume with the shape and atoms relaxed, at 0 K", "program": "dft", "known_error": "In our tests of r²SCAN on three strongly magnetic metals, the net moment's fall with pressure was within 12% of the measured one in two of them, but three times too small in YFe₂, and in 29 crystals whose d ln m/d ln V was 1 or more, another meta-GGA found no magnetic order in half, and typically differed by a factor of two in the rest."}, "notes": ["The values leave out spin–orbit coupling.", "The remaining notes are on the crystal's structure and ground state.", "r²SCAN puts the magnetic metals Cr, Fe and Co too low in energy beside many of their compounds, so one that has been made can seem unstable, most of all where that element is among its competing phases.", "r²SCAN can give a metal moments that are too large, or that the real one lacks, and can choose the wrong order."], "structure": {"cell": {"a": 4.122, "c": 5.816}, "sites": [["Mn", "2g", 0, 0.5, 0.2428], ["Co", "1a", 0, 0, 0], ["Co", "1c", 0.5, 0.5, 0.5], ["Ni", "1b", 0.5, 0.5, 0], ["Ir", "1d", 0, 0, 0.5], ["Ga", "2g", 0, 0.5, 0.7592]], "relaxed_in": "r²SCAN", "starting_structure": "a calculated one from the Open Quantum Materials Database"}, "values": {"log_moment_slope_with_log_volume": 0.56, "hydrostatic_bulk_modulus_GPa": 190}, "ground_state": {"method": "r²SCAN", "program": "dft", "energy_above_hull_meV_per_atom": 9, "magnetic_order": "ferromagnetic"}, "notes_on_the_results": {"notes": ["With 2% less and more volume (steps of 0.02 in ln V), and the shape and atoms relaxed, in the same magnetic order, the pressure changes by +4.00 and −3.60 GPa, which is a bulk modulus of 190 GPa. Each 1% of volume changes a by 0.34% and c by 0.32%.", "The integral of the spin density's size, which is 1.37 μB per atom, changes by −1.08% when squeezed and by +1.16% when stretched, so d ln m/d ln V is 0.56. The net moment changes by −0.054 and +0.064 μB per formula unit."]}, "run_times": {"this_property": ["r²SCAN relaxation in a fixed cell, 7 runs (8 atoms, 864 k-points, spin-polarised): from 20 s (1 step) to 27 s (4 steps) on 16 vCPUs (AMD EPYC), summing to 2.7 min."]}}